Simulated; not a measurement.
{"formula": "CsMnO4", "space_group": "Pnma", "property": "orbital make-up of the electronic states", "method": {"name": "r²SCAN, with Löwdin's projections of the states", "program": "our DFT code", "known_error": "In our tests on 61 crystals, our DFT code and VASP agreed within 0.05 eV on a centre and 1 point on a share nine times in ten, but another choice of orbitals often changes a share by 10 to 60% of itself, and typically moves a centre by 0.1 eV, or by 0.3 for an early metal's d and 0.7 for a metal's p."}, "notes": ["Our DFT code projects the states on free atoms' orbitals, made orthogonal by Löwdin's method, and our own script averages over energy, so counts and shares are approximate.", "A shell's centre is the mean energy of the middle 80% of its filled states, over all its element's atoms, and its marks are the means around their 10% and 90% points. Its count includes its share of the bonds, so a formally empty shell has one too.", "What a shell has below the lowest energy that is counted, as in the 2s bands of N, O and F, is left out, so its count can be short.", "Energies are from the valence-band top, and states are counted down to −12 eV, or −17 for Cs 5p. A shell may have gaps between its marks, so its centre is a mean and needn't be a level. Weight in a distant band can pull a mark far out, and the centre too.", "The shares of the highest filled and the lowest empty state are means over any states that are degenerate with them. Those within 0.3 eV can differ, since a flatter band nearby can outweigh that state.", "The rest of the states lies in shells that aren't named, such as most elements' outer s, or in no orbital, as between the atoms. Most metals' empty p shells aren't projected on, so their neighbours' counts and shares take in part of that weight.", "The empty d shell of Cs isn't projected on, so the other atoms' shares take in part of that weight.", "These states are calculated without spin–orbit coupling, which would split Cs 5p.", "The remaining notes are on the crystal's structure and ground state.", "The gap in r²SCAN is typically 20 to 30% too narrow, by our tests."], "values": {"filled_shells": {"Cs 5p": {"electrons_per_atom": 5.9, "centre_eV": -5.08, "lower_mark_eV": -5.4, "upper_mark_eV": -3.6}, "Mn 3d": {"electrons_per_atom": 4.7, "centre_eV": -3.91, "lower_mark_eV": -4.6, "upper_mark_eV": -3.6}, "O 2p": {"electrons_per_atom": 4.6, "centre_eV": -1.8, "lower_mark_eV": -4.2, "upper_mark_eV": -0.1}}, "shares_within_0.3_eV_of_the_valence_band_top_percent": {"O 2p": 99, "the rest": 1}, "shares_within_0.3_eV_of_the_conduction_band_bottom_percent": {"O 2p": 50, "Mn 3d": 47, "the rest": 3}, "shares_of_the_highest_filled_state_percent": {"O 2p": 99, "the rest": 1}, "shares_of_the_lowest_empty_state_percent": {"Mn 3d": 48, "O 2p": 46, "the rest": 5}}, "structure": {"cell": {"a": 10.042, "b": 5.742, "c": 7.973}, "sites": [["Cs", "4c", 0.1954, 0.25, 0.1483], ["Mn", "4c", 0.04, 0.25, 0.7103], ["O", "4c", 0.126, 0.25, 0.5424], ["O", "4c", 0.3846, 0.25, 0.8312], ["O", "8d", 0.0751, 0.0238, 0.8184]], "relaxed_in": "r²SCAN", "starting_structure": "a measured one from the Crystallography Open Database"}, "ground_state": {"method": "r²SCAN", "program": "our DFT code", "energy_above_hull_meV_per_atom": 0, "magnetic_order": "none"}, "notes_on_the_results": {"notes": ["The highest energy at which Cs 5p holds most of the states is −5.05 eV, and the next band begins 0.70 eV above that."]}, "run_times": {"this_property": ["Our DFT code, r²SCAN single point with density of states (24 atoms, 60 k-points, 420-point k-mesh for the density of states): 38 s on 16 vCPUs (AMD EPYC)."]}}